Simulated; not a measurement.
{"formula": "CaCdSn", "space_group": "P-62m", "property": "Seebeck coefficient against doping and temperature", "of": {"carriers": "holes"}, "method": {"name": "Boltzmann equation at a constant relaxation time, on r²SCAN's bands with spin–orbit coupling", "program": "The DFT code and BoltzTraP2 26.3.1", "known_error": "In our tests on six undoped semimetals at 300 K, it had the wrong sign in four, and missed the measured coefficients by 9 to 177 μV/K. In later tests with the DFT code on ScAs and WSi₂, whose bands overlap by over 1 eV, it had the right signs, and missed their small coefficients by up to 7 μV/K. Our only test on a doped crystal whose bands overlap by over 0.1 eV in r²SCAN was Cu₃SbSe₄, which is really a semiconductor, and there it missed measured coefficients by up to 340 μV/K."}, "notes": ["BoltzTraP2 interpolated the bands from 615 k-points that symmetry leaves distinct, and misses further points near the edges by about 2 meV.", "Each mass is that of one parabolic band with as many holes and the same conductivity or Seebeck coefficient. Those are of the holes alone, and count the undoped crystal's own among them.", "The values without an axis are for grains of all orientations side by side.", "While one sign of carrier conducts, the coefficient depends on how the relaxation time changes with energy, and not on its length. The second set of values has scattering in proportion to the density of states, which in doped crystals missed measurements by more, nearly always falling short, and sometimes had the wrong sign. Among undoped semimetals it had the measured sign in CoSi, NbP, NbAs, TaAs and ScAs, but on r²SCAN's bands not in Fe₂VAl.", "Doping only moves the Fermi level in the static crystal's bands, which is crude at 10²¹ per cm³. Phonon drag and polarons are left out, and whether the crystal can be so doped or so heated isn't calculated.", "The remaining notes are on the crystal's structure and ground state.", "A real form can lie above another if it is made at high pressure or temperature. DFT can also misrank two forms, as r²SCAN puts rutile above anatase, and hcp Co above bcc."], "caution": "Some of these results are doubtful; see the notes after them.", "structure": {"cell": {"a": 7.664, "c": 4.686}, "sites": [["Ca", "3f", 0.4251, 0, 0], ["Cd", "3g", 0.7478, 0, 0.5], ["Sn", "1a", 0, 0, 0], ["Sn", "2d", "1/3", "2/3", 0.5]], "relaxed_in": "r²SCAN", "starting_structure": "a calculated one from the Materials Project"}, "values": {"net_doping_per_cm3": [1e+18, 1e+19, 1e+20, 1e+21], "seebeck_coefficient_microvolt_per_K": {"300 K": [-69, -68, -60, 20], "600 K": [-79, -78, -64, 41], "900 K": [-76, -75, -62, 56]}, "seebeck_coefficient_with_scattering_by_density_of_states_microvolt_per_K": {"300 K": [20, 23, 41, 1], "600 K": [6, 7, 11, 3], "900 K": [-1, 0, 3, 3]}, "seebeck_coefficient_by_axis_microvolt_per_K": {"a": {"300 K": [-87, -87, -87, 21], "600 K": [-101, -100, -93, 41], "900 K": [-97, -97, -88, 53]}, "c": {"300 K": [-22, -21, -8, 19], "600 K": [-26, -24, -6, 40], "900 K": [-30, -28, -10, 58]}}, "conductivity_over_relaxation_time_1e18_per_ohm_m_s": {"300 K": [33, 32, 26, 53], "600 K": [37, 36, 32, 53], "900 K": [42, 42, 39, 53]}, "conductivity_over_relaxation_time_by_axis_1e18_per_ohm_m_s": {"a": {"300 K": [36, 35, 26, 43], "600 K": [39, 38, 32, 43], "900 K": [43, 43, 38, 43]}, "c": {"300 K": [28, 28, 26, 74], "600 K": [33, 32, 32, 73], "900 K": [40, 40, 39, 72]}}, "undoped_seebeck_coefficient_microvolt_per_K": {"300 K": -69, "600 K": -79, "900 K": -76}, "undoped_seebeck_coefficient_with_scattering_by_density_of_states_microvolt_per_K": {"300 K": 20, "600 K": 6, "900 K": -1}, "undoped_seebeck_coefficient_by_axis_microvolt_per_K": {"a": {"300 K": -87, "600 K": -101, "900 K": -97}, "c": {"300 K": -22, "600 K": -26, "900 K": -30}}, "undoped_conductivity_over_relaxation_time_1e18_per_ohm_m_s": {"300 K": 33, "600 K": 37, "900 K": 42}, "undoped_conductivity_over_relaxation_time_by_axis_1e18_per_ohm_m_s": {"a": {"300 K": 36, "600 K": 39, "900 K": 44}, "c": {"300 K": 28, "600 K": 33, "900 K": 40}}, "undoped_carriers_of_each_sign_per_cm3": {"300 K": 1.7e+20, "600 K": 2e+20, "900 K": 2.5e+20}, "fermi_level_below_the_valence_band_top_eV": {"300 K": [0.23, 0.23, 0.26, 0.6], "600 K": [0.25, 0.25, 0.28, 0.59], "900 K": [0.27, 0.27, 0.29, 0.58]}, "conductivity_mass_in_electron_masses": {"300 K": [0.32, 0.33, 0.34, 0.53], "600 K": [0.35, 0.35, 0.37, 0.53], "900 K": [0.39, 0.39, 0.4, 0.54]}, "seebeck_mass_in_electron_masses": {"300 K": [0.25, 0.25, 0.26, 0.68], "600 K": [0.34, 0.34, 0.37, 0.69], "900 K": [0.42, 0.42, 0.44, 0.71]}, "highest_power_factor_over_relaxation_time_1e10_W_per_m_K2_s": {"300 K": 2.3, "600 K": 8.7, "900 K": 16}, "doping_at_that_power_factor_per_cm3": {"300 K": 5e+20, "600 K": 1e+21, "900 K": 1e+21}, "seebeck_coefficient_at_that_power_factor_microvolt_per_K": {"300 K": 28, "600 K": 41, "900 K": 56}, "overlap_of_these_bands_eV": 0.27}, "ground_state": {"method": "r²SCAN", "program": "dft", "energy_above_hull_meV_per_atom": 14, "magnetic_order": "none"}, "notes_on_the_results": {"notes": ["The undoped crystal's own electrons and holes change the coefficient by 10 μV/K or more up to 10²⁰ per cm³ at 300 K, up to 10²⁰ at 600 K and up to 10²⁰ at 900 K, and the second set's often at heavier doping and lower temperature too. Those values, of which some even have their sign reversed, hang on the overlap, and on giving electrons and holes the same relaxation time. r²SCAN can close a real gap. HSE06 gives these bands no gap.", "The bands have an overlap of 0.27 eV, against an overlap of 0.21 eV without spin–orbit coupling. A narrow gap or an overlap can change much with the method, and these results with it.", "Within 0.3 eV of their top, the valence bands have maxima at Γ (one valley).", "If the real crystal has a gap, even HSE06 may leave it too narrow or closed, since the structure was relaxed without one, which can move the bonds that set it.", "The undoped values hang on the overlap, and the coefficient above all on the assumption that electrons and holes have the same relaxation time. At 300 and 600 K the two sets disagree even in its sign, so the bands alone don't settle it.", "The highest power factor is sought among the dopings of 10¹⁷ to 10²¹ per cm³ that give the coefficient the carriers' own sign, and leave the Fermi level within 0.5 eV of the overlap. At 600 and 900 K it is still rising at one of those limits. At 300, 600 and 900 K its coefficient is under 100 μV/K in size, so the carriers' own conduction of heat would leave a poor thermoelectric.", "The remaining notes are on the crystal's structure and ground state.", "The crystal lies 14 meV per atom above another structure of this formula, one built by analogy with a form of CaHgSn, in space group P6_3mc."]}, "run_times": {"this_property": ["r²SCAN+SOC single point with band energies, 4 runs (9 atoms, 324 k-points): from 26 s (bands at 25 k-points) to 2.1 min (bands at 244 k-points) on 16 vCPUs (AMD EPYC), summing to 5.5 min.", "BoltzTraP2, band interpolation and Boltzmann transport (9 atoms, 18 bands, 615 irreducible k-points): 20 s on 4 vCPUs (AMD EPYC).", "BoltzTraP2, band interpolation and search for valleys (9 atoms, 18 bands, 615 irreducible k-points): 15 s on 4 vCPUs (AMD EPYC).", "Together these used 91 vCPU-minutes."]}}